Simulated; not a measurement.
{"formula": "BiScO3", "space_group": "Pcca", "property": "refractive index and optical absorption", "method": {"name": "r²SCAN by independent particles, moved to HSE06's gap, without excitons, local fields, phonons or spin–orbit coupling", "program": "dft", "known_error": "In our tests on 54 crystals with direct gaps over 1.2 eV, it missed the refractive index measured below the gap by 3% on average, while Abbe numbers were about a quarter too high, and absorption near the edge was often only half the measured."}, "notes": ["If p, d or f levels of Bi form a band edge, spin–orbit coupling mixes them, which can brighten a weak or forbidden transition, though not one that parity forbids, and can shrink the spread between polarisations.", "The onsets share the error of HSE06's gap. In our tests on 56 compounds of Tl, Pb or Bi, HSE06 without spin–orbit coupling missed the measured gap by 0.5 eV on average, and was usually too wide.", "Coordinates of k are in the reciprocal axes of the conventional cell.", "The remaining notes are on the crystal's structure and ground state.", "With spin–orbit coupling a gap in r²SCAN is usually too narrow, so it needn't be nearer the real one than the gap without."], "caution": "Some of these results are doubtful; see the notes after them.", "values": {"refractive_index_at_long_wavelengths": 2.16, "electronic_permittivity": 4.65, "refractive_index_at_589_nm": 2.22, "refractive_index_at_589_nm_by_polarisation": {"along a": 2.27, "along b": 2.23, "along c": 2.17}, "birefringence_at_long_wavelengths": 0.095, "birefringence_at_589_nm": 0.108, "abbe_number": 24, "onset_of_direct_absorption_at_1_per_μm_eV": 4.3, "onset_above_band_gap_eV": 0.87, "onset_of_direct_absorption_at_10_per_μm_eV": 4.69, "direct_absorption_at_589_nm_per_μm": 0, "efficiency_of_an_ideal_solar_cell_0.5_μm_thick_by_direct_absorption_percent": 0.1}, "structure": {"cell": {"a": 5.447, "b": 5.465, "c": 10.159}, "sites": [["Bi", "4d", 0.25, 0, 0.1102], ["Sc", "4e", 0.25, 0.5, 0.373], ["O", "4c", 0, 0.3669, 0.25], ["O", "8f", 0.0642, 0.2289, 0.9652]], "relaxed_in": "r²SCAN", "starting_structure": "a calculated one from the Open Quantum Materials Database"}, "ground_state": {"method": "r²SCAN", "program": "dft", "energy_above_hull_meV_per_atom": 89, "magnetic_order": "none"}, "notes_on_the_results": {"notes": ["Every transition is moved up by 0.64 eV, which makes the least direct gap 3.43 eV, as in HSE06. That is also its band gap.", "The transition across r²SCAN's least direct gap, at the zone-boundary point k = (0, 0.5, 0), is forbidden or nearly so: its Kane energy 2|p|²/m is under 0.01 eV. The first transition at that point whose mean Kane energy is 1 eV or more lies 1.03 eV higher.", "Direct absorption that is under 1 per μm, but can still matter in a thick piece, begins at the least direct gap of 3.43 eV.", "Some polarisation reaches 1 per μm at 4.19 eV, and at 4.41 eV all of them do, a spread of 0.22 eV. By axis, it is first reached at 4.33 eV along a, 4.41 eV along b and 4.19 eV along c.", "Up to 10 eV, the mean ε₂, smoothed by 0.1 eV, has a peak of 8.3 at 6.8 eV.", "Spin–orbit coupling, which is left out, narrows the least direct gap by 0.21 eV, and may move the onsets by as much.", "The remaining notes are on the crystal's structure and ground state.", "Another structure of this formula, one from the Materials Project in space group C2/c, lies 64 meV per atom below the crystal.", "Without spin–orbit coupling, a wide gap in r²SCAN of an oxide of Bi is typically within about 10% of the measured edge of absorption."]}, "run_times": {"this_property": ["HSE06 single point with band energies (20 atoms, 54 k-points, bands at 6 k-points): 32 s on 16 vCPUs (AMD EPYC).", "r²SCAN single point with independent-particle optics (20 atoms, 75 k-points, 172 bands, k·p interpolation between the k-points): 1.8 min on 4 vCPUs (AMD EPYC).", "r²SCAN single point with independent-particle optics (20 atoms, 75 k-points, 1 k-point for the optics, 53 empty bands): 21 s on 4 vCPUs (AMD EPYC).", "Together these used 17 vCPU-minutes."]}}